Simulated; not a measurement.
{"formula": "Cu2CdSnTe2S2", "space_group": "Fmm2", "property": "Seebeck coefficient against doping and temperature", "of": {"carriers": "electrons"}, "method": {"name": "Boltzmann equation at a constant relaxation time, on r²SCAN's bands with spin–orbit coupling and without rVV10", "program": "The DFT code and BoltzTraP2 26.3.1", "known_error": "In our tests on six undoped semimetals at 300 K, it had the wrong sign in four, and missed the measured coefficients by 9 to 177 μV/K. In later tests with the DFT code on ScAs and WSi₂, whose bands overlap by over 1 eV, it had the right signs, and missed their small coefficients by up to 7 μV/K. In our tests on 18 doped crystals with gaps under 1 eV in r²SCAN, it missed 76 measured coefficients by 24 μV/K in the median, and nine in ten by under 100."}, "notes": ["BoltzTraP2 interpolated the bands from 290 k-points that symmetry leaves distinct, and misses further points near the edges by about 2 meV.", "The undoped values hang on the gap, and the coefficient above all on the assumption that electrons and holes have the same relaxation time.", "Each mass is that of one parabolic band with as many electrons and the same conductivity or Seebeck coefficient. Those are of the electrons alone, and count the undoped crystal's own among them.", "The values without an axis are for grains of all orientations side by side.", "While one sign of carrier conducts, the coefficient depends on how the relaxation time changes with energy, and not on its length. The second set of values has scattering in proportion to the density of states, which in doped crystals missed measurements by more, nearly always falling short, and sometimes had the wrong sign.", "Doping only moves the Fermi level in the static crystal's bands, which is crude at 10²¹ per cm³. Phonon drag and polarons are left out, and whether the crystal can be so doped or so heated isn't calculated.", "The remaining notes are on the crystal's structure and ground state.", "r²SCAN+rVV10 puts Cu's and Ag's filled d levels too high, so such a compound's gap is typically 0.6 to 1.1 eV too narrow, and can close."], "caution": "Some of these results are doubtful; see the notes after them.", "structure": {"cell": {"a": 8.31, "b": 8.333, "c": 11.581}, "sites": [["Cu", "8b", 0.25, 0.25, 0], ["Cd", "4a", 0, 0, 0.2059], ["Sn", "4a", 0, 0, 0.7189], ["Te", "8c", 0, 0.247, 0.3694], ["S", "8d", 0.2372, 0, 0.5879]], "relaxed_in": "r²SCAN+rVV10", "starting_structure": "a calculated one from the Open Quantum Materials Database"}, "values": {"net_doping_per_cm3": [1e+18, 1e+19, 1e+20, 1e+21], "seebeck_coefficient_microvolt_per_K": {"300 K": [-135, -143, -51, null], "600 K": [-69, -118, -98, null], "900 K": [-50, -70, -122, null]}, "seebeck_coefficient_with_scattering_by_density_of_states_microvolt_per_K": {"300 K": [-84, -48, -16, null], "600 K": [-92, -86, -36, null], "900 K": [-89, -87, -54, null]}, "seebeck_coefficient_by_axis_microvolt_per_K": {"a": {"300 K": [-48, -135, -53, null], "600 K": [38, -44, -100, null], "900 K": [53, 24, -110, null]}, "b": {"300 K": [-220, -149, -49, null], "600 K": [-188, -183, -95, null], "900 K": [-163, -164, -132, null]}, "c": {"300 K": [-166, -144, -51, null], "600 K": [-112, -144, -97, null], "900 K": [-100, -113, -125, null]}}, "conductivity_over_relaxation_time_1e18_per_ohm_m_s": {"300 K": [0.39, 1.3, 9.2, null], "600 K": [1.7, 2.1, 8.7, null], "900 K": [4.1, 4.3, 8.5, null]}, "conductivity_over_relaxation_time_by_axis_1e18_per_ohm_m_s": {"a": {"300 K": [0.47, 1.3, 9.2, null], "600 K": [2.2, 2.4, 8.8, null], "900 K": [5.4, 5.4, 9.0, null]}, "b": {"300 K": [0.35, 1.4, 9.8, null], "600 K": [1.5, 2.0, 9.3, null], "900 K": [3.4, 3.8, 8.8, null]}, "c": {"300 K": [0.34, 1.2, 8.5, null], "600 K": [1.5, 1.8, 8.0, null], "900 K": [3.4, 3.6, 7.7, null]}}, "undoped_seebeck_coefficient_microvolt_per_K": {"300 K": -90, "600 K": -62, "900 K": -47}, "undoped_seebeck_coefficient_with_scattering_by_density_of_states_microvolt_per_K": {"300 K": -95, "600 K": -92, "900 K": -89}, "undoped_seebeck_coefficient_by_axis_microvolt_per_K": {"a": {"300 K": 19, "600 K": 47, "900 K": 57}, "b": {"300 K": -217, "600 K": -188, "900 K": -162}, "c": {"300 K": -136, "600 K": -107, "900 K": -99}}, "undoped_conductivity_over_relaxation_time_1e18_per_ohm_m_s": {"300 K": 0.33, "600 K": 1.7, "900 K": 4.0}, "undoped_conductivity_over_relaxation_time_by_axis_1e18_per_ohm_m_s": {"a": {"300 K": 0.44, "600 K": 2.2, "900 K": 5.4}, "b": {"300 K": 0.27, "600 K": 1.4, "900 K": 3.4}, "c": {"300 K": 0.28, "600 K": 1.4, "900 K": 3.3}}, "undoped_carriers_of_each_sign_per_cm3": {"300 K": 1.5e+18, "600 K": 1.1e+19, "900 K": 3.2e+19}, "fermi_level_above_the_conduction_band_bottom_eV": {"300 K": [0.01, 0.07, 0.24, null], "600 K": [0.03, 0.06, 0.22, null], "900 K": [0.06, 0.07, 0.19, null]}, "conductivity_mass_in_electron_masses": {"300 K": [0.18, 0.22, 0.31, null], "600 K": [0.25, 0.26, 0.33, null], "900 K": [0.31, 0.32, 0.36, null]}, "seebeck_mass_in_electron_masses": {"300 K": [0.22, 0.28, 0.37, null], "600 K": [0.32, 0.32, 0.38, null], "900 K": [0.37, 0.37, 0.41, null]}, "highest_power_factor_over_relaxation_time_1e10_W_per_m_K2_s": {"300 K": 2.9, "600 K": 8.3, "900 K": 15}, "doping_at_that_power_factor_per_cm3": {"300 K": 2e+19, "600 K": 9e+19, "900 K": 2e+20}, "seebeck_coefficient_at_that_power_factor_microvolt_per_K": {"300 K": -106, "600 K": -104, "900 K": -98}, "with_a_coefficient_of_at_least_100_microvolt_per_K": {"highest_power_factor_over_relaxation_time_1e10_W_per_m_K2_s": {"900 K": 15}, "doping_at_that_power_factor_per_cm3": {"900 K": 2e+20}, "seebeck_coefficient_at_that_power_factor_microvolt_per_K": {"900 K": -100}}, "gap_of_these_bands_eV": 0.04}, "ground_state": {"method": "r²SCAN+rVV10", "program": "dft", "energy_above_hull_meV_per_atom": 58, "magnetic_order": "none"}, "notes_on_the_results": {"notes": ["The undoped crystal's own electrons and holes change the coefficient by 10 μV/K or more up to 10¹⁸ per cm³ at 300 K, up to 10¹⁹ at 600 K and up to 10²⁰ at 900 K, and the second set's often at heavier doping and lower temperature too. Those values hang on the gap, and on giving electrons and holes the same relaxation time. r²SCAN usually makes a gap too narrow. HSE06 gives these bands a gap of 0.53 eV.", "The bands have a gap of 0.04 eV, against a gap of 0.06 eV without spin–orbit coupling. A narrow gap or an overlap can change much with the method, and these results with it.", "Within 0.3 eV of their bottom, the conduction bands have minima at a point near k = (0.03, 0, 0) (2 valleys, in one spin–orbit branch) and at the zone-boundary point k = (1, 0, 0) (one valley, 0.04 eV higher). Here k is in the reciprocal axes of the conventional cell. Valleys with a barrier of under 15 meV between them count as one. Where the coupling parts the spins, a valley that is named for a point may lie beside it.", "If the real crystal has a gap, even HSE06 may leave it too narrow or closed, since the structure was relaxed without one, which can move the bonds that set it.", "A null Seebeck coefficient at one doping is where the Fermi level would lie over 0.5 eV beyond the gap, which wasn't calculated.", "The highest power factor is sought among the dopings of 10¹⁷ to 10²¹ per cm³ that give the coefficient the carriers' own sign, and leave the Fermi level within 0.5 eV of the gap. At 900 K its coefficient is under 100 μV/K in size, so the carriers' own conduction of heat would leave a poor thermoelectric."]}, "run_times": {"this_property": ["r²SCAN single point, 2 runs (8 atoms): 5 s (4×4×4 k-mesh) and 51 s (432 k-points) on 4 vCPUs.", "r²SCAN single point with band energies, 3 runs (8 atoms, 245 k-points): from 12 s (bands at 11 k-points) to 50 s (bands at 183 k-points) on 4 vCPUs, summing to 88 s.", "r²SCAN+SOC single point with band energies, 4 runs (8 atoms, 245 k-points): from 18 s (bands at 35 k-points) to 43 s (bands at 122 k-points) on 16 vCPUs (AMD EPYC), summing to 2.2 min.", "BoltzTraP2, band interpolation and Boltzmann transport (8 atoms, 10 bands, 290 irreducible k-points): 13 s on 4 vCPUs (AMD EPYC).", "BoltzTraP2, band interpolation and search for valleys (8 atoms, 10 bands, 290 irreducible k-points): 12 s on 4 vCPUs (AMD EPYC).", "Together these used 46 vCPU-minutes."]}}